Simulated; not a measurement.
{"material": "amorphous Si₀.₇B₀.₃O₁.₃₅N₀.₃₄ on GaAs", "family": "amorphous insulators on silicon, germanium and other cubic channels", "design": {"channel": "GaAs", "host": "Si", "guest": "B", "share": 0.3, "nitrogen": 0.2}, "what": "one periodic stack of amorphous Si₀.₇B₀.₃O₁.₃₅N₀.₃₄ and GaAs(001), with two interfaces", "formula": "Ga48As40B18N22O90Si42", "method": "A stack is periodic, with two abrupt interfaces on GaAs(001), and has no native oxide, interlayer, hydrogen or fixed charge. Both of the channel's faces end in Ga. The insulator has just enough extra anions to take the electrons of the faces' cut bonds. The insulator was melted and quenched between the faces by the learned potential PET-MAD, with every mass set to 25 u, under restraints that keep the channel whole, its back bonds free of anions, the anions apart and the film unpolarised. Then r²SCAN relaxed it for up to about eight steps at one k-point, with the channel's inner planes held, and lined up the two sides by the potentials at their atoms. The insulator's edges are medians over 5 cells of the glass alone, which PET-MAD quenched and r²SCAN relaxed. They are from PBE0 with 1/ε∞ of exact exchange, in one snapshot of PET-MAD's zero-point and 300 K vibrations. The channel's edges are HSE06's at r²SCAN's lattice, with the valence edge raised as spin–orbit coupling raises r²SCAN's. The code is our DFT code, but for the channel's lattice and spin–orbit shift and the glass's ε∞, which are VASP's.", "check_against_measurements": {"summary": "This method failed its check, against internal photoemission from one group on 12 channels and photoemission from seven groups on silicon. Between channels, a change in the insulator's conduction edge over the channel's valence edge was 0.68 eV off (root mean square), where 0.5 was allowed and predicting no change gives 0.70. A change of insulator was 0.69 eV off for electrons, against 0.64, and 0.87 for holes, against 0.92. Without silica, both were about twice as far off as predicting no change. Against internal photoemission, the conduction edges of insulators other than silica lay 0.5 eV too low on silicon, on average, and 0.5 eV too high on germanium. Barriers for holes were 0.7 eV too high on average, and Al₂O₃'s and HfO₂'s on silicon 0.9 to 2.3 eV too high. Nine of the alloy channels weren't compared, SiGe among them. The channel's gap, which the barrier for electrons subtracts, is unchecked, as are the density, the permittivity and the bonds.", "properties": {}}, "caveats": ["The potential feels no long-range field, and it sets where the ions near the interface end up, and so the interface's dipole. Melting eight pairs again in r²SCAN moved their mean barriers by up to 0.7 eV, and the standard errors leave that out.", "A stack has a gap if r²SCAN gives it over 0.3 eV at its one k-point. The others are averaged in, and the mean is unsound if they are the majority.", "By our own rule, a cell is partly crystallised if its cations' strongest Bragg peak is over half a perfect crystal's. Glassy ones have 0.15 to 0.4 of it, and some lie between.", "The hybrid's gaps of these glasses can miss those of real films by about 2 eV either way. Silica's is 9.9 eV against a measured 8.9 (Afanas'ev and Stesmans, 2000)."], "this_stack": {"electron_barrier_ev": null, "hole_barrier_ev": null, "r2scan_gap_at_one_k_point_ev": 0.141}, "mean_of_all_stacks": {"electron_barrier_ev": null, "hole_barrier_ev": null, "percent_with_a_gap": 40.0}, "partly_crystallised": false, "strongest_bragg_peak_of_the_cations": 0.16, "mean_atom_of_the_channel_faces": {"bonds_to_insulator_anions": 1.625, "bonds_to_insulator_cations": 0.0, "bonds_along_the_face": 0.0, "share_with_under_four_bonds": 0.438}, "largest_force_left_ev_angstrom": 0.068, "quench_ps": 13.8, "structure_from_learned_potential": {"lattice_angstrom": [[11.336, 0.0, 0.0], [0.0, 11.336, 0.0], [0.0, 0.0, 34.185]], "sites_fractional": [["Ga", 0.0333, 0.0298, 0.4208], ["Ga", 0.2289, 0.2299, 0.4127], ["Ga", 0.9921, 0.5165, 0.4169], ["Ga", 0.2016, 0.7113, 0.4061], ["Ga", 0.521, 0.0248, 0.402], ["Ga", 0.8004, 0.308, 0.4101], ["Ga", 0.5084, 0.5346, 0.4257], ["Ga", 0.7489, 0.7086, 0.423], ["As", 0.1249, 0.3836, 0.3759], ["As", 0.3691, 0.1293, 0.3692], ["As", 0.1208, 0.8833, 0.3736], ["As", 0.3764, 0.6267, 0.3756], ["As", 0.6191, 0.3848, 0.3793], ["As", 0.8829, 0.1316, 0.3782], ["As", 0.6399, 0.8689, 0.3777], ["As", 0.8702, 0.6259, 0.3704], ["Ga", 0.0042, 0.2534, 0.333], ["Ga", 0.2472, 0.9956, 0.3301], ["Ga", 0.9974, 0.7535, 0.3319], ["Ga", 0.2532, 0.4997, 0.3328], ["Ga", 0.5064, 0.2582, 0.3324], ["Ga", 0.7544, 0.0038, 0.3339], ["Ga", 0.502, 0.7547, 0.3336], ["Ga", 0.7449, 0.4987, 0.3322], ["As", 0.125, 0.125, 0.2902], ["As", 0.375, 0.375, 0.2902], ["As", 0.125, 0.625, 0.2902], ["As", 0.375, 0.875, 0.2902], ["As", 0.625, 0.125, 0.2902], ["As", 0.875, 0.375, 0.2902], ["As", 0.625, 0.625, 0.2902], ["As", 0.875, 0.875, 0.2902], ["Ga", 0.0, 0.0, 0.2487], ["Ga", 0.25, 0.25, 0.2487], ["Ga", 0.0, 0.5, 0.2487], ["Ga", 0.25, 0.75, 0.2487], ["Ga", 0.5, 0.0, 0.2487], ["Ga", 0.75, 0.25, 0.2487], ["Ga", 0.5, 0.5, 0.2487], ["Ga", 0.75, 0.75, 0.2487], ["As", 0.125, 0.375, 0.2073], ["As", 0.375, 0.125, 0.2073], ["As", 0.125, 0.875, 0.2073], ["As", 0.375, 0.625, 0.2073], ["As", 0.625, 0.375, 0.2073], ["As", 0.875, 0.125, 0.2073], ["As", 0.625, 0.875, 0.2073], ["As", 0.875, 0.625, 0.2073], ["Ga", 0.0, 0.25, 0.1658], ["Ga", 0.25, 0.0, 0.1658], ["Ga", 0.0, 0.75, 0.1658], ["Ga", 0.25, 0.5, 0.1658], ["Ga", 0.5, 0.25, 0.1658], ["Ga", 0.75, 0.0, 0.1658], ["Ga", 0.5, 0.75, 0.1658], ["Ga", 0.75, 0.5, 0.1658], ["As", 0.125, 0.125, 0.1244], ["As", 0.375, 0.375, 0.1244], ["As", 0.125, 0.625, 0.1244], ["As", 0.375, 0.875, 0.1244], ["As", 0.625, 0.125, 0.1244], ["As", 0.875, 0.375, 0.1244], ["As", 0.625, 0.625, 0.1244], ["As", 0.875, 0.875, 0.1244], ["Ga", 0.0043, 0.9991, 0.0783], ["Ga", 0.2503, 0.2476, 0.0822], ["Ga", 0.9987, 0.5039, 0.0844], ["Ga", 0.2377, 0.7577, 0.0833], ["Ga", 0.4868, 0.0185, 0.0868], ["Ga", 0.7557, 0.2467, 0.0804], ["Ga", 0.5027, 0.495, 0.0851], ["Ga", 0.7473, 0.756, 0.0887], ["As", 0.1284, 0.3821, 0.0425], ["As", 0.3776, 0.1252, 0.0356], ["As", 0.1198, 0.8597, 0.032], ["As", 0.372, 0.6281, 0.0497], ["As", 0.6277, 0.3787, 0.0406], ["As", 0.8916, 0.1365, 0.0335], ["As", 0.6179, 0.8884, 0.0558], ["As", 0.8733, 0.6385, 0.0499], ["Ga", 0.058, 0.2651, 0.989], ["Ga", 0.2974, 0.9458, 0.0001], ["Ga", 0.9594, 0.7102, 0.9899], ["Ga", 0.2775, 0.4922, 0.0071], ["Ga", 0.4677, 0.3039, 0.0011], ["Ga", 0.7515, 0.9877, 0.0138], ["Ga", 0.5207, 0.7402, 0.0184], ["Ga", 0.7357, 0.5383, 0.0081], ["B", 0.9639, 0.371, 0.6749], ["Si", 0.4916, 0.7381, 0.6284], ["O", 0.8406, 0.9072, 0.5135], ["O", 0.9232, 0.7908, 0.6296], ["Si", 0.1763, 0.4465, 0.537], ["O", 0.8623, 0.3379, 0.697], ["Si", 0.2714, 0.9648, 0.7447], ["N", 0.5176, 0.8795, 0.7085], ["N", 0.9252, 0.0367, 0.6305], ["O", 0.1065, 0.4399, 0.5778], ["O", 0.9316, 0.989, 0.7779], ["B", 0.6502, 0.6682, 0.7495], ["Si", 0.9694, 0.4489, 0.5953], ["Si", 0.235, 0.1978, 0.8538], ["O", 0.6165, 0.5537, 0.7428], ["O", 0.5821, 0.0587, 0.8632], ["O", 0.268, 0.1388, 0.5298], ["O", 0.5543, 0.1253, 0.4423], ["Si", 0.1252, 0.6473, 0.4855], ["O", 0.3378, 0.8208, 0.9099], ["O", 0.2878, 0.1591, 0.8981], ["O", 0.9117, 0.3042, 0.8762], ["N", 0.7792, 0.1351, 0.6905], ["O", 0.927, 0.9369, 0.7044], ["Si", 0.8445, 0.006, 0.6729], ["N", 0.0952, 0.6318, 0.4373], ["N", 0.384, 0.7535, 0.6635], ["N", 0.4047, 0.9826, 0.5633], ["Si", 0.6188, 0.0828, 0.8174], ["N", 0.0603, 0.7932, 0.751], ["N", 0.2906, 0.5529, 0.635], ["B", 0.6512, 0.1437, 0.693], ["O", 0.272, 0.8741, 0.7816], ["Si", 0.1971, 0.1201, 0.9329], ["O", 0.137, 0.1502, 0.6189], ["O", 0.6255, 0.7135, 0.7857], ["Si", 0.0922, 0.9642, 0.8509], ["O", 0.2293, 0.1237, 0.6799], ["Si", 0.0048, 0.6853, 0.6467], ["O", 0.4382, 0.3494, 0.6313], ["Si", 0.6468, 0.8145, 0.6877], ["O", 0.213, 0.9114, 0.5225], ["O", 0.6236, 0.6317, 0.442], ["Si", 0.3114, 0.6104, 0.5846], ["Si", 0.2528, 0.6752, 0.6636], ["O", 0.1546, 0.9194, 0.8918], ["B", 0.6212, 0.8288, 0.8874], ["O", 0.669, 0.0034, 0.5395], ["O", 0.0644, 0.1407, 0.9146], ["Si", 0.4851, 0.4979, 0.7394], ["O", 0.1528, 0.2544, 0.7386], ["B", 0.4144, 0.0722, 0.5917], ["O", 0.8837, 0.5618, 0.5736], ["O", 0.4857, 0.3967, 0.8435], ["N", 0.1982, 0.6584, 0.7121], ["O", 0.455, 0.6448, 0.5951], ["O", 0.8247, 0.5324, 0.4994], ["Si", 0.5208, 0.9933, 0.7427], ["O", 0.531, 0.1808, 0.5167], ["N", 0.6421, 0.6664, 0.9911], ["Si", 0.1586, 0.7886, 0.7886], ["B", 0.4835, 0.8821, 0.5685], ["O", 0.044, 0.5895, 0.9668], ["O", 0.5213, 0.8135, 0.539], ["O", 0.0961, 0.8429, 0.8268], ["O", 0.7546, 0.3061, 0.9304], ["O", 0.1389, 0.1345, 0.4406], ["O", 0.5675, 0.266, 0.9029], ["O", 0.512, 0.4848, 0.9153], ["O", 0.7631, 0.094, 0.82], ["B", 0.6725, 0.2261, 0.9175], ["O", 0.0479, 0.427, 0.6973], ["O", 0.5012, 0.6229, 0.5161], ["O", 0.4629, 0.3799, 0.7671], ["O", 0.2034, 0.6549, 0.7932], ["O", 0.9526, 0.9965, 0.8536], ["O", 0.8528, 0.7535, 0.4595], ["O", 0.2537, 0.9843, 0.9454], ["Si", 0.8573, 0.9847, 0.8174], ["Si", 0.3619, 0.4417, 0.6587], ["Si", 0.462, 0.1382, 0.4772], ["O", 0.2109, 0.4596, 0.7539], ["O", 0.3936, 0.6244, 0.9476], ["O", 0.704, 0.9176, 0.894], ["Si", 0.7015, 0.7677, 0.9589], ["B", 0.7739, 0.9375, 0.5438], ["O", 0.3486, 0.2318, 0.4726], ["O", 0.7082, 0.9058, 0.9726], ["Si", 0.1677, 0.3811, 0.7172], ["O", 0.7294, 0.918, 0.6705], ["N", 0.0334, 0.3539, 0.9432], ["Si", 0.8124, 0.3906, 0.8957], ["O", 0.9955, 0.9443, 0.4622], ["N", 0.9935, 0.1702, 0.6878], ["O", 0.5286, 0.1387, 0.5914], ["O", 0.805, 0.911, 0.5809], ["Si", 0.0018, 0.1762, 0.6358], ["N", 0.1321, 0.0218, 0.7403], ["O", 0.2997, 0.8915, 0.7055], ["O", 0.3315, 0.2454, 0.823], ["N", 0.3569, 0.1236, 0.6243], ["Si", 0.1211, 0.1428, 0.7112], ["O", 0.4196, 0.8303, 0.981], ["Si", 0.7809, 0.3322, 0.5455], ["B", 0.571, 0.7023, 0.5337], ["B", 0.2361, 0.131, 0.6402], ["O", 0.097, 0.5225, 0.5069], ["O", 0.3966, 0.599, 0.7561], ["B", 0.6614, 0.0296, 0.8919], ["N", 0.971, 0.3295, 0.634], ["O", 0.1389, 0.7384, 0.6446], ["O", 0.5153, 0.8647, 0.6069], ["O", 0.41, 0.487, 0.4658], ["O", 0.6105, 0.7198, 0.6544], ["N", 0.8826, 0.4138, 0.4415], ["B", 0.268, 0.2326, 0.5047], ["Si", 0.6177, 0.1301, 0.5497], ["O", 0.2667, 0.3648, 0.6834], ["O", 0.1999, 0.3251, 0.5127], ["O", 0.0492, 0.8969, 0.5749], ["N", 0.0475, 0.757, 0.5097], ["Si", 0.3749, 0.5705, 0.5025], ["O", 0.6993, 0.4312, 0.8703], ["Si", 0.7737, 0.5623, 0.5436], ["N", 0.2262, 0.7225, 0.5724], ["O", 0.1393, 0.2993, 0.8666], ["B", 0.8717, 0.2189, 0.6945], ["O", 0.3882, 0.0462, 0.7514], ["O", 0.9087, 0.3452, 0.5643], ["O", 0.4559, 0.4776, 0.6937], ["O", 0.5804, 0.8032, 0.8515], ["Si", 0.6424, 0.835, 0.809], ["B", 0.078, 0.7111, 0.718], ["O", 0.5784, 0.1919, 0.6647], ["Si", 0.4778, 0.2145, 0.6327], ["B", 0.2512, 0.9019, 0.9134], ["Si", 0.9357, 0.8376, 0.4851], ["O", 0.9847, 0.6881, 0.6947], ["N", 0.3902, 0.4242, 0.9737], ["O", 0.6863, 0.6781, 0.5444], ["N", 0.3138, 0.5086, 0.5456], ["O", 0.7202, 0.2152, 0.5635], ["O", 0.6975, 0.1087, 0.9199], ["N", 0.5835, 0.7707, 0.9232], ["O", 0.1909, 0.174, 0.9765], ["O", 0.7068, 0.7393, 0.7232], ["Si", 0.0351, 0.2783, 0.8992], ["O", 0.8788, 0.5058, 0.9126], ["N", 0.5826, 0.9618, 0.7886], ["Si", 0.564, 0.3971, 0.8822], ["O", 0.8402, 0.7318, 0.9535], ["O", 0.9904, 0.5517, 0.6327], ["O", 0.1696, 0.0787, 0.8376], ["Si", 0.9337, 0.9078, 0.6018], ["O", 0.2723, 0.6661, 0.4877], ["B", 0.4345, 0.5087, 0.9446], ["Si", 0.3151, 0.0038, 0.5232], ["Si", 0.2545, 0.5947, 0.7531], ["Si", 0.439, 0.7589, 0.9378], ["Si", 0.1374, 0.8125, 0.5476], ["Si", 0.4553, 0.3063, 0.8076], ["Si", 0.9565, 0.4825, 0.9525], ["B", 0.4025, 0.8435, 0.6922], ["O", 0.5544, 0.2032, 0.805], ["O", 0.697, 0.4445, 0.5561], ["O", 0.7807, 0.8634, 0.8188], ["O", 0.5998, 0.1011, 0.726], ["O", 0.8604, 0.4562, 0.9866], ["O", 0.7891, 0.3242, 0.4977], ["B", 0.8325, 0.4269, 0.4796], ["O", 0.3998, 0.0099, 0.4845], ["Si", 0.008, 0.9325, 0.7422]]}, "structure_after_r2scan": {"lattice_angstrom": [[11.336, 0.0, 0.0], [0.0, 11.336, 0.0], [0.0, 0.0, 34.185]], "sites_fractional": [["Ga", 0.0307, 0.0183, 0.4201], ["Ga", 0.2362, 0.2238, 0.4145], ["Ga", 0.9895, 0.5086, 0.4138], ["Ga", 0.2058, 0.7019, 0.405], ["Ga", 0.5173, 0.0161, 0.3996], ["Ga", 0.7973, 0.2957, 0.4089], ["Ga", 0.5064, 0.523, 0.4231], ["Ga", 0.7469, 0.6998, 0.4193], ["As", 0.1283, 0.3754, 0.3764], ["As", 0.3668, 0.1245, 0.3678], ["As", 0.1215, 0.8754, 0.3735], ["As", 0.3779, 0.6215, 0.3735], ["As", 0.6182, 0.3764, 0.3781], ["As", 0.8827, 0.124, 0.3768], ["As", 0.64, 0.8644, 0.3762], ["As", 0.8693, 0.6189, 0.3673], ["Ga", 0.0045, 0.251, 0.3335], ["Ga", 0.2432, 0.9918, 0.33], ["Ga", 0.9961, 0.7506, 0.3316], ["Ga", 0.2502, 0.4963, 0.3327], ["Ga", 0.5036, 0.2544, 0.3321], ["Ga", 0.7528, 0.0021, 0.3335], ["Ga", 0.5012, 0.7529, 0.3332], ["Ga", 0.7414, 0.4934, 0.3313], ["As", 0.125, 0.125, 0.2902], ["As", 0.375, 0.375, 0.2902], ["As", 0.125, 0.625, 0.2902], ["As", 0.375, 0.875, 0.2902], ["As", 0.625, 0.125, 0.2902], ["As", 0.875, 0.375, 0.2902], ["As", 0.625, 0.625, 0.2902], ["As", 0.875, 0.875, 0.2902], ["Ga", 0.0, 0.0, 0.2487], ["Ga", 0.25, 0.25, 0.2487], ["Ga", 0.0, 0.5, 0.2487], ["Ga", 0.25, 0.75, 0.2487], ["Ga", 0.5, 0.0, 0.2487], ["Ga", 0.75, 0.25, 0.2487], ["Ga", 0.5, 0.5, 0.2487], ["Ga", 0.75, 0.75, 0.2487], ["As", 0.125, 0.375, 0.2073], ["As", 0.375, 0.125, 0.2073], ["As", 0.125, 0.875, 0.2073], ["As", 0.375, 0.625, 0.2073], ["As", 0.625, 0.375, 0.2073], ["As", 0.875, 0.125, 0.2073], ["As", 0.625, 0.875, 0.2073], ["As", 0.875, 0.625, 0.2073], ["Ga", 0.0, 0.25, 0.1658], ["Ga", 0.25, 0.0, 0.1658], ["Ga", 0.0, 0.75, 0.1658], ["Ga", 0.25, 0.5, 0.1658], ["Ga", 0.5, 0.25, 0.1658], ["Ga", 0.75, 0.0, 0.1658], ["Ga", 0.5, 0.75, 0.1658], ["Ga", 0.75, 0.5, 0.1658], ["As", 0.125, 0.125, 0.1244], ["As", 0.375, 0.375, 0.1244], ["As", 0.125, 0.625, 0.1244], ["As", 0.375, 0.875, 0.1244], ["As", 0.625, 0.125, 0.1244], ["As", 0.875, 0.375, 0.1244], ["As", 0.625, 0.625, 0.1244], ["As", 0.875, 0.875, 0.1244], ["Ga", 0.0065, 0.9963, 0.0776], ["Ga", 0.2499, 0.2469, 0.0808], ["Ga", 0.0001, 0.5031, 0.0827], ["Ga", 0.2376, 0.7578, 0.0833], ["Ga", 0.4879, 0.0169, 0.0856], ["Ga", 0.757, 0.2442, 0.0799], ["Ga", 0.5029, 0.4936, 0.085], ["Ga", 0.7491, 0.7553, 0.0868], ["As", 0.1273, 0.3799, 0.039], ["As", 0.376, 0.1213, 0.0335], ["As", 0.1174, 0.8533, 0.0319], ["As", 0.3715, 0.6252, 0.0494], ["As", 0.624, 0.3738, 0.04], ["As", 0.8918, 0.1325, 0.0313], ["As", 0.6172, 0.8858, 0.0531], ["As", 0.8722, 0.635, 0.0456], ["Ga", 0.0531, 0.2585, 0.9856], ["Ga", 0.2902, 0.9406, 0.9993], ["Ga", 0.9371, 0.6862, 0.9802], ["Ga", 0.2829, 0.4877, 0.0058], ["Ga", 0.4665, 0.2954, 0.999], ["Ga", 0.7515, 0.9831, 0.01], ["Ga", 0.5167, 0.7371, 0.0166], ["Ga", 0.726, 0.5313, 0.0058], ["B", 0.9553, 0.347, 0.6703], ["Si", 0.4814, 0.7162, 0.6252], ["O", 0.8213, 0.8788, 0.5071], ["O", 0.9129, 0.765, 0.6242], ["Si", 0.1678, 0.4287, 0.5326], ["O", 0.8518, 0.3138, 0.6912], ["Si", 0.2592, 0.939, 0.742], ["N", 0.5057, 0.8556, 0.705], ["N", 0.9153, 0.0123, 0.6273], ["O", 0.0971, 0.424, 0.5729], ["O", 0.917, 0.965, 0.7744], ["B", 0.6376, 0.6453, 0.747], ["Si", 0.9614, 0.4253, 0.5918], ["Si", 0.218, 0.1732, 0.8496], ["O", 0.6043, 0.5311, 0.7395], ["O", 0.5678, 0.0529, 0.8604], ["O", 0.2599, 0.1195, 0.5259], ["O", 0.5458, 0.1178, 0.4394], ["Si", 0.1219, 0.6324, 0.4817], ["O", 0.3239, 0.8078, 0.9086], ["O", 0.2742, 0.1405, 0.8937], ["O", 0.8912, 0.2695, 0.8737], ["N", 0.77, 0.1106, 0.6873], ["O", 0.9191, 0.9118, 0.7007], ["Si", 0.8346, 0.981, 0.6702], ["N", 0.0951, 0.6213, 0.4329], ["N", 0.372, 0.7313, 0.6595], ["N", 0.4005, 0.9641, 0.5592], ["Si", 0.6047, 0.0626, 0.814], ["N", 0.0485, 0.7687, 0.7481], ["N", 0.2829, 0.5297, 0.6309], ["B", 0.642, 0.1199, 0.6902], ["O", 0.2602, 0.848, 0.7787], ["Si", 0.1874, 0.1071, 0.9302], ["O", 0.1284, 0.1231, 0.6153], ["O", 0.6104, 0.6918, 0.7828], ["Si", 0.0781, 0.9383, 0.8492], ["O", 0.2193, 0.0979, 0.6768], ["Si", 0.9937, 0.6612, 0.643], ["O", 0.4298, 0.327, 0.6273], ["Si", 0.6355, 0.791, 0.6851], ["O", 0.207, 0.892, 0.5185], ["O", 0.6174, 0.6283, 0.4361], ["Si", 0.3037, 0.5887, 0.5809], ["Si", 0.2415, 0.651, 0.66], ["O", 0.1376, 0.8965, 0.8907], ["B", 0.6058, 0.8173, 0.8846], ["O", 0.6587, 0.9829, 0.5348], ["O", 0.0526, 0.1195, 0.913], ["Si", 0.4727, 0.4757, 0.7368], ["O", 0.1448, 0.2302, 0.7348], ["B", 0.4076, 0.05, 0.5889], ["O", 0.8753, 0.5392, 0.57], ["O", 0.4645, 0.3656, 0.8425], ["N", 0.1855, 0.6355, 0.7082], ["O", 0.447, 0.6242, 0.5908], ["O", 0.8139, 0.5218, 0.4957], ["Si", 0.5082, 0.9692, 0.7397], ["O", 0.5204, 0.1631, 0.5143], ["N", 0.6325, 0.6587, 0.9879], ["Si", 0.1463, 0.7636, 0.7863], ["B", 0.4752, 0.8606, 0.565], ["O", 0.0283, 0.5765, 0.9556], ["O", 0.5115, 0.7923, 0.5351], ["O", 0.0846, 0.818, 0.8245], ["O", 0.7365, 0.2844, 0.929], ["O", 0.1348, 0.1264, 0.4366], ["O", 0.5402, 0.2547, 0.9077], ["O", 0.4957, 0.4798, 0.9097], ["O", 0.7492, 0.0704, 0.8155], ["B", 0.6462, 0.2094, 0.9196], ["O", 0.0389, 0.4019, 0.6933], ["O", 0.4971, 0.6017, 0.511], ["O", 0.4488, 0.3605, 0.7652], ["O", 0.1902, 0.6292, 0.7895], ["O", 0.9387, 0.9716, 0.8503], ["O", 0.8661, 0.7418, 0.4499], ["O", 0.2384, 0.9714, 0.9436], ["Si", 0.8433, 0.9609, 0.8143], ["Si", 0.3525, 0.4179, 0.6553], ["Si", 0.4535, 0.1225, 0.4747], ["O", 0.2048, 0.4358, 0.7489], ["O", 0.3842, 0.6153, 0.9465], ["O", 0.6879, 0.9077, 0.8893], ["Si", 0.6902, 0.7583, 0.9553], ["B", 0.7633, 0.9161, 0.5388], ["O", 0.3378, 0.2152, 0.4687], ["O", 0.7161, 0.8932, 0.9696], ["Si", 0.1586, 0.356, 0.7131], ["O", 0.7196, 0.8928, 0.6672], ["N", 0.0175, 0.3361, 0.9382], ["Si", 0.794, 0.3601, 0.8923], ["O", 0.9879, 0.9398, 0.4623], ["N", 0.9845, 0.1463, 0.6842], ["O", 0.5222, 0.1184, 0.5886], ["O", 0.7998, 0.8921, 0.5752], ["Si", 0.9937, 0.1508, 0.6326], ["N", 0.1204, 0.9964, 0.737], ["O", 0.2873, 0.8652, 0.7028], ["O", 0.3126, 0.2194, 0.8177], ["N", 0.3484, 0.1006, 0.621], ["Si", 0.1113, 0.1178, 0.7083], ["O", 0.4099, 0.8242, 0.9794], ["Si", 0.7749, 0.3118, 0.5402], ["B", 0.5618, 0.6814, 0.531], ["B", 0.2271, 0.1056, 0.6373], ["O", 0.0935, 0.5046, 0.5009], ["O", 0.3852, 0.5801, 0.7514], ["B", 0.6405, 0.0178, 0.8902], ["N", 0.9654, 0.3046, 0.6293], ["O", 0.1283, 0.7116, 0.6396], ["O", 0.5056, 0.842, 0.6032], ["O", 0.4028, 0.4704, 0.4605], ["O", 0.6, 0.6977, 0.6511], ["N", 0.8763, 0.4093, 0.4373], ["B", 0.2568, 0.2139, 0.5017], ["Si", 0.6084, 0.1091, 0.5467], ["O", 0.2553, 0.3393, 0.6784], ["O", 0.1872, 0.3057, 0.5083], ["O", 0.0403, 0.877, 0.5709], ["N", 0.0426, 0.741, 0.5054], ["Si", 0.3689, 0.5515, 0.4987], ["O", 0.6789, 0.3935, 0.8664], ["Si", 0.7643, 0.5429, 0.5409], ["N", 0.2201, 0.7003, 0.5671], ["O", 0.1178, 0.2716, 0.8613], ["B", 0.8622, 0.1949, 0.6911], ["O", 0.3754, 0.022, 0.7473], ["O", 0.9019, 0.3246, 0.5593], ["O", 0.4443, 0.452, 0.691], ["O", 0.5664, 0.7845, 0.849], ["Si", 0.628, 0.8128, 0.8064], ["B", 0.066, 0.6884, 0.7148], ["O", 0.571, 0.1706, 0.6617], ["Si", 0.4689, 0.1919, 0.6304], ["B", 0.2351, 0.886, 0.9126], ["Si", 0.9319, 0.8234, 0.4817], ["O", 0.9738, 0.668, 0.6907], ["N", 0.3904, 0.4158, 0.9714], ["O", 0.6766, 0.6579, 0.5421], ["N", 0.3067, 0.4879, 0.5408], ["O", 0.7151, 0.1931, 0.5568], ["O", 0.6653, 0.0908, 0.9211], ["N", 0.569, 0.7655, 0.9212], ["O", 0.1879, 0.1715, 0.9719], ["O", 0.6952, 0.7156, 0.7205], ["Si", 0.018, 0.2533, 0.8957], ["O", 0.8624, 0.4786, 0.9048], ["N", 0.5685, 0.9394, 0.7859], ["Si", 0.5427, 0.3762, 0.8811], ["O", 0.8222, 0.7123, 0.9436], ["O", 0.9779, 0.5269, 0.6295], ["O", 0.1565, 0.0506, 0.8344], ["Si", 0.925, 0.8855, 0.5984], ["O", 0.2697, 0.6494, 0.4827], ["B", 0.428, 0.5007, 0.9421], ["Si", 0.3089, 0.9845, 0.52], ["Si", 0.2431, 0.5723, 0.7493], ["Si", 0.4263, 0.7505, 0.937], ["Si", 0.131, 0.7934, 0.5445], ["Si", 0.4385, 0.2816, 0.8047], ["Si", 0.9409, 0.466, 0.9451], ["B", 0.3903, 0.8186, 0.6894], ["O", 0.5384, 0.1799, 0.7992], ["O", 0.6886, 0.4225, 0.5505], ["O", 0.7672, 0.8393, 0.8151], ["O", 0.5885, 0.0748, 0.7222], ["O", 0.8458, 0.4523, 0.9801], ["O", 0.7852, 0.3111, 0.492], ["B", 0.8269, 0.4177, 0.4758], ["O", 0.3908, 0.9936, 0.4802], ["Si", 0.9961, 0.908, 0.7396]]}, "definitions": "The barrier for holes is the channel's valence edge less the insulator's, and that for electrons is the insulator's conduction edge less the channel's. By our own rule, the glass's valence edge passes over one filled level for every 20 anions, which in oxides usually puts it 0.2 to 0.7 eV under the highest, and with nitrogen can put it further. Its conduction edge passes over up to as many empty levels that are spread over fewer than ten atoms.", "notes_on_the_results": {"why_null": "Most of this design's stacks have no gap, so charge can cross their interfaces and pin the line-up. The mean barriers are left null, as are those of each stack with no gap."}, "run_times": ["r²SCAN and HSE06 on the channel's crystal in our DFT code (8 atoms): 46 s on 16 vCPUs (Intel Xeon).", "melt, quench and vibrations of the glass with PET-MAD, 6 runs (126 atoms): 1,902 to 2,313 s each on 4 vCPUs (AMD EPYC, Intel Xeon).", "r²SCAN relaxation of the glass in our DFT code, with no result: 1,329 s on 16 vCPUs (Intel Xeon).", "r²SCAN relaxation of the glass in our DFT code, 5 runs (126 atoms): 247 to 482 s each on 16 vCPUs (Intel Xeon).", "levels of the glass in our DFT code, once with HSE06 and twice with dielectric-dependent PBE0, 5 runs (126 atoms): 265 to 367 s each on 16 vCPUs (AMD EPYC, Intel Xeon).", "melt and quench of the insulator on the channel with PET-MAD, 10 runs (260 atoms): 509 to 1,192 s each on 16 vCPUs (AMD EPYC, Intel Xeon).", "r²SCAN relaxation of the stack in our DFT code, 10 runs (260 atoms): 270 to 664 s each on 16 vCPUs (Intel Xeon)."]}